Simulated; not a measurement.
{"material": "amorphous B₃₇H₃₂C₃₁ at 2.208 g/cm³", "nominal_atomic_percent": {"B": 37.0, "C": 31.0, "H": 32.0}, "how_its_cells_were_made": "Learned potentials (NEPs) cooled 6 melts of about 129 atoms (starting temperature 3400 to 3600 K) at 7.4 to 31 K/ps, at the stated density. Of several coolings of each, the amorphous one of lowest energy was annealed by the learned potential PET-MAD. The amorphous ones were 6 from NEP89. VASP, in r²SCAN+rVV10 without spin, then relaxed each glass's atoms at 0 K. Springs hindered gas molecules from forming while it was hot. The density is an input. So fast a quench leaves far more dangling bonds than a real film has, and the composition may really crystallise or unmix.", "cell": "Number 1 of 6. One cell's values scatter about the glass's.", "atoms_in_the_cell": {"B": 47, "C": 40, "H": 41}, "structure": {"method": "A learned potential's quench, last relaxed in r²SCAN+rVV10 by our DFT code.", "cubic_cell_side_angstrom": 9.183, "positions_angstrom": {"B": [[4.34, 3.24, 3.42], [4.91, 0.56, 7.26], [4.26, 5.85, 8.55], [1.9, 2.29, 4.86], [3.06, 4.55, 8.49], [2.91, 2.51, 6.24], [0.65, 3.3, 2.67], [5.23, 3.27, 7.67], [7.06, 3.76, 7.39], [4.22, 1.52, 3.69], [4.8, 6.43, 5.56], [2.69, 6.34, 8.46], [6.32, 1.41, 8.45], [0.8, 3.51, 9.1], [2.11, 3.66, 7.42], [7.27, 8.92, 3.82], [4.88, 4.03, 2.01], [6.09, 7.99, 5.34], [5.59, 2.68, 2.56], [0.75, 5.16, 5.92], [2.96, 3.98, 5.22], [8.17, 3.25, 2.6], [2.7, 6.39, 4.35], [0.64, 7.84, 8.3], [1.47, 1.06, 7.09], [8.35, 1.58, 1.53], [1.11, 0.92, 8.73], [0.96, 4.69, 3.61], [2.95, 2.67, 1.21], [0.17, 4.75, 1.88], [1.0, 7.18, 3.08], [7.01, 1.91, 2.65], [8.55, 5.3, 4.3], [7.41, 5.97, 6.55], [4.35, 1.24, 5.72], [3.09, 6.4, 1.44], [2.72, 2.03, 7.88], [0.01, 2.75, 6.61], [1.5, 1.84, 2.54], [2.77, 0.89, 5.33], [5.62, 1.06, 4.64], [7.76, 5.38, 2.8], [2.39, 7.79, 6.43], [9.0, 3.41, 4.1], [9.01, 4.88, 8.27], [1.98, 5.56, 0.47], [9.02, 2.09, 9.17]], "C": [[4.26, 8.76, 8.24], [0.55, 5.0, 0.44], [0.3, 0.78, 2.3], [2.62, 1.3, 3.73], [8.14, 0.29, 7.18], [4.61, 6.29, 0.84], [4.95, 5.42, 4.42], [0.66, 4.11, 7.12], [0.07, 5.9, 2.99], [6.81, 0.62, 1.65], [6.7, 0.86, 6.96], [2.37, 3.17, 8.95], [1.26, 8.7, 0.24], [6.6, 6.1, 2.18], [6.1, 6.79, 6.35], [1.79, 9.16, 6.08], [9.12, 1.42, 7.64], [1.95, 5.08, 4.8], [7.05, 1.23, 4.08], [4.44, 4.05, 4.79], [3.44, 7.24, 5.47], [8.64, 6.03, 5.61], [1.68, 7.01, 7.53], [2.61, 6.97, 2.88], [4.51, 4.55, 8.03], [7.61, 4.11, 3.83], [5.85, 0.71, 0.54], [4.26, 2.07, 7.17], [7.57, 5.18, 7.85], [6.97, 8.6, 2.36], [0.35, 2.4, 5.13], [6.56, 2.88, 8.54], [3.4, 3.69, 2.28], [6.43, 7.41, 1.85], [5.59, 5.29, 1.45], [8.31, 8.25, 8.08], [4.85, 8.77, 0.45], [5.5, 7.48, 0.69], [0.52, 8.68, 1.56], [5.71, 0.18, 5.96]], "H": [[1.32, 8.08, 2.1], [1.0, 1.67, 0.48], [0.67, 7.94, 3.95], [1.23, 6.22, 6.92], [6.15, 4.87, 0.62], [7.58, 1.69, 4.89], [5.61, 7.81, 4.24], [0.04, 1.39, 4.87], [3.78, 8.14, 4.93], [6.71, 3.87, 4.36], [5.98, 5.39, 4.12], [3.13, 7.94, 2.94], [5.15, 3.51, 5.38], [6.72, 3.3, 0.33], [2.22, 1.61, 1.53], [6.94, 5.55, 8.64], [3.79, 1.84, 1.0], [4.28, 7.75, 7.84], [7.79, 3.17, 6.51], [4.83, 0.48, 3.36], [2.72, 4.41, 2.67], [4.42, 5.77, 3.54], [3.22, 9.03, 8.25], [7.46, 8.12, 4.79], [6.04, 3.77, 6.58], [9.15, 0.52, 3.3], [8.44, 0.01, 6.17], [8.9, 7.06, 5.36], [5.86, 7.23, 7.31], [2.29, 0.26, 3.57], [4.08, 8.93, 1.22], [0.9, 8.9, 5.5], [8.8, 8.09, 1.48], [5.29, 3.0, 1.34], [6.16, 7.31, 9.02], [7.69, 7.46, 7.7], [2.31, 8.5, 0.42], [7.9, 8.5, 9.06], [5.19, 1.54, 0.82], [6.85, 1.82, 6.49], [2.73, 5.13, 1.38]]}}, "density": {"method": "It's an input.", "g_per_cm3": 2.21}, "pressure": {"method": "The static pressure at that density, in r²SCAN+rVV10 by our DFT code.", "known_error": "It was within 1.5 GPa of VASP's in 19 films. It depends on the quench, and isn't a prediction of a deposited film's stress.", "caution": "Some of these results are doubtful; see the notes after them.", "gpa": 17.0, "notes_on_the_results": {"caution": ["At this density the quenched network is strongly compressed, so the values below aren't those of a film that is free of stress."]}}, "thermal_conductivity": {"method": "Calculated by the harmonic theory of Allen and Feldman, in r²SCAN+rVV10 without spin, by our plane-wave PAW DFT code. That relaxed the cell's atoms again at its volume, to 0.003 eV/Å, and found its force constants by perturbation theory, at 500 eV and the k-point (¼, ¼, ¼). They were interpolated to 4×4×4 wavevectors, with the long-ranged forces of the Born charges. A mode's diffusivity sums its couplings to the others by the heat flux, and we gave that sum's delta function a Gaussian's standard deviation of 2.4 meV, which is four spacings of the lower half of the modes. The modes have Bose–Einstein statistics, and the structure is frozen at every temperature. Anharmonicity, the long free paths of sound waves, any electrons' heat and a film's interfaces are left out.", "known_error": "It failed its check, and can read far too low. For 17 films of silicon nitride, silicon and carbon at room temperature, it gave a median 0.7 of the measured value, and 0.4 to 1.0 for eight in ten. It told them apart no better than one constant does. Hydrogenated silicon came out at a third of the measured value, and a bulk diamond-like carbon at under a tenth. Three carbon films read 0.8 to 1.5 at room temperature, and 0.4 to 0.9 at 100 K.", "cautions": ["Some of these results are doubtful; see the notes after them."], "at_300_k_w_per_m_k": 1.39, "along_x_y_and_z_at_300_k_w_per_m_k": [1.47, 1.39, 1.32], "by_temperature_w_per_m_k": {"100 K": 0.423, "150 K": 0.729, "200 K": 0.996, "250 K": 1.22, "300 K": 1.39, "400 K": 1.66, "500 K": 1.83, "600 K": 1.94}, "notes_on_the_results": {"cautions": ["In this cell, halving or doubling the Gaussian changes the value at 100 K by 23%."]}}, "dielectric_response": {"method": "Perturbation theory in r²SCAN+rVV10 by our DFT code, on a shifted 2×2×2 mesh, with the ions' part from the harmonic modes at Γ. One soft mode can dominate that part in a cell.", "known_error": "These weren't checked against measurements, and defect levels in a quenched cell's gap can inflate them. In 16 cells the electronic constant was a median 7% above that of a method in VASP, and the static one 11%.", "electronic_dielectric_constant": 7.94, "static_dielectric_constant": 11.1, "mean_born_charges_e": {"B": 0.9, "C": -0.98, "H": -0.08}}, "run_times": ["r²SCAN+rVV10 relaxation, perturbation theory with a field and Allen–Feldman sums in our DFT code (128 atoms): 422 s on 16 vCPUs (AMD EPYC)."]}